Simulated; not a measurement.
{"formula": "GdFe2", "space_group": "Fd-3m", "property": "relaxed structure and ground state", "method": {"name": "r²SCAN+D3", "program": "dft", "in_general": "The crystal is relaxed with density functional theory in a plane-wave PAW code, using r²SCAN+D3, with spin. That is r²SCAN, a meta-GGA functional, with the D3(BJ) correction for dispersion forces. DFT starts from a learned potential's guess (PET-MAD or PET-OMat) where that lies near the starting structure, and from the starting structure too where the guess goes far. A few collinear magnetic orders are tried wherever a moment survives, and the relaxation keeps the starting symmetry unless such an order lowers it. All this is at 0 K, for perfectly ordered crystals, without zero-point energy, spin–orbit coupling or a Hubbard U. D3 adds an attraction between pairs of atoms, whose strength goes by their elements and their numbers of neighbours. It is used with Becke–Johnson damping and without its three-body term. D4 has one, but its pair terms differ too, since they depend on charges and have other fitted numbers. In the binding between layers, chains or molecules, that difference outweighed the triples in about half of 38 crystals that we compared. For some elements the pairs' strength can change abruptly with the number of neighbours, which put steps of up to 75 meV per atom in the energies of their measured crystals as we scaled the cells. Such steps turned up with Cr, Mn, Fe, Co, Ni, Ge, Mo, Tc, Ru, Pd, In, Sn, W, Re, Tl and Pb, though seldom with some of them.", "caveats": ["In our tests, without D3, r²SCAN made most magnetic metals' net moments too large, a few by over half. A weak moment can be several times too large, and even a large one may not be real.", "r²SCAN puts the magnetic metals Cr, Fe and Co too low in energy beside many of their compounds, so one that has been made can seem unstable, most of all where that element is among its competing phases. In our tests, the formation energies of CoSb, Co₂P, Zr₂Co, HfCo₂, FeGe, FeSi and Cr₃Si lay about 0.1 to 0.2 eV per atom above measured ones, but those of Pt's alloys with Cr or Fe (CrPt₃, FePt, FePt₃ and Fe₃Pt) lay about as far below."]}, "notes": ["r²SCAN puts the magnetic metals Cr, Fe and Co too low in energy beside many of their compounds, so one that has been made can seem unstable, most of all where that element is among its competing phases. In our tests, the formation energies of CoSb, Co₂P, Zr₂Co, HfCo₂, FeGe, FeSi and Cr₃Si lay about 0.1 to 0.2 eV per atom above measured ones, but those of Pt's alloys with Cr or Fe (CrPt₃, FePt, FePt₃ and Fe₃Pt) lay about as far below.", "In our tests, without D3, r²SCAN made most magnetic metals' net moments too large, a few by over half. A weak moment can be several times too large, and even a large one may not be real.", "The dispersion term of r²SCAN+D3 can change abruptly with an atom's number of neighbours. As we scaled measured crystals' cells, this put steps of up to 43 meV per atom in the energies of some with Fe. We didn't check this crystal or its elements' references for such a step. One could make its cell and energy wrong."], "structure": {"origin_choice": 2, "cell": {"a": 7.338}, "sites": [["Gd", "8a", 0.125, 0.125, 0.125], ["Fe", "16d", 0.5, 0.5, 0.5]], "relaxed_in": "r²SCAN+D3", "starting_structure": "a calculated one from the Materials Project", "before_relaxation": {"space_group": "Fd-3m", "origin_choice": 2, "cell": {"a": 7.38}, "sites": [["Gd", "8a", 0.125, 0.125, 0.125], ["Fe", "16d", 0.5, 0.5, 0.5]]}}, "values": {"volume_Å3_per_atom": 16.46, "density_g_per_cm3": 9.04, "formation_energy_eV_per_atom": -0.015, "band_gap_eV": 0.0, "magnetic_order": "ferrimagnetic", "net_spin_moment_μB_per_formula_unit": 3.36, "largest_atomic_spin_moment_μB": 7.6}, "notes_on_the_results": {"notes": ["Relaxed GdFe₂: space group Fd-3m, 6 atoms in the primitive cell, 16.46 Å³ per atom, 9.04 g/cm³", "Neighbours: Gd has 12 Fe at 3.04 Å and 4 Gd at 3.18 Å. Fe has 6 Fe at 2.59 Å and 6 Gd at 3.04 Å [icosahedron].", "Formation energy: −0.015 eV per atom, from ferromagnetic hcp Gd (space group P6_3/mmc) and ferromagnetic bcc Fe (space group Im-3m).", "Magnetism: ferrimagnetic, with a net moment of 3.36 μB per formula unit (μ₀M = 0.794 T). Spins are parallel out to 2.59 Å, and opposed in all of the Fe–Gd pairs at 3.04 Å and in none of the Gd–Gd pairs at 3.18 Å. The moments within atomic spheres, whose radii are about 0.4 of each atom's shortest bond and so grow with it, are Gd 7.60, Fe −2.62 μB.", "This is the lowest state found from 12 collinear starts. On the structure relaxed from parallel spins, rougher runs with fewer k-points give the states these energies in meV per Gd or Fe atom, by the share of pairs that are opposed: this order (none of Fe–Fe at 2.58 Å, none of Gd–Gd at 3.16 Å and all of Fe–Gd at 3.02 Å), −199; none of Fe–Fe at 2.58 Å, all of Gd–Gd at 3.16 Å and half of Fe–Gd at 3.02 Å, −95; 1/4 of Fe–Fe at 2.58 Å, 1/4 of Gd–Gd at 3.16 Å and 3/8 of Fe–Gd at 3.02 Å, −12.4; parallel, 0. With each relaxed and with the full k-points, this state lies 203 meV per Gd or Fe atom below parallel spins. The list leaves out further states, from −10.7 up.", "Band gap (r²SCAN+D3): none, so it is a metal. The density of states at the Fermi level, averaged over about 0.1 eV, is 0.81 per eV per atom. Its spin polarisation is 56%, in favour of the majority spin."]}, "run_times": {"this_calculation": ["r²SCAN+D3 single point, 16 runs (spin-polarised): from 5 s (6 atoms, 432 k-points, light settings) to 25 s (12 atoms, 216 k-points, light settings) on 4 vCPUs (AMD EPYC), summing to 2.9 min.", "r²SCAN+D3 single point (12 atoms, 216 k-points, spin-polarised, light settings): 46 s on 16 vCPUs (AMD EPYC).", "r²SCAN+D3 relaxation, 3 runs (6 atoms, spin-polarised, 5 steps): from 7 s (7×7×7 k-mesh) to 17 s (432 k-points) on 4 vCPUs (AMD EPYC), summing to 33 s.", "r²SCAN+D3 relaxation (12 atoms, 245 k-points, spin-polarised, 6 steps): 50 s on 16 vCPUs (AMD EPYC).", "r²SCAN+D3 single point (6 atoms, 7×7×7 k-mesh, spin-polarised, light settings): 65 s on 4 vCPUs (AMD EPYC).", "r²SCAN+D3 single point with band energies (6 atoms, 1,024 k-points, bands at 96 k-points, spin-polarised): 15 s on 4 vCPUs (AMD EPYC).", "s-dftd3, D3 dispersion energies at several volumes (6 atoms): 1 s on 4 vCPUs (AMD EPYC).", "Together these used 45 vCPU-minutes."]}}